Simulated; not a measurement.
{"film": "amorphous Ga–Zn oxide (Ga:Zn = 1:2)", "defect": "one H in an oxygen vacancy", "series": "Single H atoms in oxygen vacancies in amorphous Ga–Zn oxide (Ga:Zn = 1:2), from site to site", "method": "Plane-wave PAW DFT in our DFT code, at the one k-point (¼, ¼, ¼) and at the film's own fixed lattice. r²SCAN found the structures, with the middle of a smooth cutoff at 330 eV in the searches and then at 540 eV. HSE06, DD-PBE0 and HISS are single points at those structures, at 510 eV. DD-PBE0 has 1/ε∞ = 0.302 of exact exchange, by the film's calculated ε∞, and HISS is a double range-separated hybrid. An even number of electrons was relaxed without spin, and then tested for a lower magnetic state in r²SCAN, but in the hybrids only at saddles with a narrow gap. \"HSE06, relaxed\" is no single point, but has each structure converged again in HSE06. At each charge DFT relaxed starting structures about the site, and for a full shell that stayed there a learned potential proposed more. The lowest form at the site was taken, which needn't be the lowest in the cell. Where hops were searched, it then settled, step by step, into any lower minimum that it reaches with its electrons kept, either over less than 0.2 eV or, if that minimum is no hop away, by a way no higher than its lowest hop. Values are for the settled form unless they say otherwise. Only forms with the H on metal were searched, and a hydroxyl beside trapped electrons may lie lower. Further electrons count as the defect's if a metal within 4.2 Å of the H has a good share of them, so their trap may be a new bond beside it. Some starts at −1 moved metals or an O by 1 to 3 Å to make room for one, and how fast such a form arises is unknown. The learned potential followed up only the first round of those starts, and only where that gave a new or lower form. A formation energy has the Fermi level at the conduction edge, counts O from ½O₂ and H from ½H₂ at rest, and has Kumagai and Oba's correction for a charge's images. A level (q/q′) is the Fermi level at which those charges tie. Levels are counted from the same method's conduction edge in the perfect cell, with its atoms at rest, so a negative one is in the gap and a positive one in the band. That edge is at Γ, from a 2×2×2 mesh. Electrons that spread over more than a quarter of the atoms are the band's, and give no value. Atoms' shares and charges, lengths and harmonic wavenumbers are r²SCAN's. A free energy adds the ideal gas and three modes for each atom that comes or goes, and no other change in the film's vibrations or edges. To see whether the glass itself had relaxed, each full shell's form was undone, with any missing O put back in the best of up to 25 holes. A form one hop away wasn't, and may include such a gain. It's the end of one of the lowest few hops, and others may end lower. In, Ga and Zn count as bonded to O within 2.65, 2.35 and 2.5 Å, and to H within 2.45, 2.2 and 2.25. A bond to O is broken or made if it passes that by 0.15 Å on both sides. Coordinates are in Å from the O, the vacant site, the H or the middle of two H.", "film's_making": "The film is modelled by 7 cubic, periodic and stoichiometric cells of 156 atoms, with no surface and no hydrogen of their own. A learned potential cooled each from a melt, at 30 K/ps from 1,900 to 700 K, at no pressure. Most compositions were cooled more slowly, but those like this one then tend to crystallise. 1 more of this film's cells was dropped for beginning to crystallise. r²SCAN relaxed the cells to zero pressure, though a cube keeps a shear stress of about 1 GPa, and aged them: it put a vacancy (neutral, and +2) or a proton at each O, or a hydride beside each metal atom, relaxed, undid that and relaxed again, and kept any form that was over 0.04 eV lower with no O–O or metal–metal bond. A wider search can still find lower ones. A sputtered or ALD film isn't made so, and its structure may differ.", "known_errors": "At 34 sites r²SCAN's search was repeated with twice the effort and another seed. Of their 60 forms, 49 kept their energy within 0.05 eV. Seven came out lower, by up to 0.4 eV (about 30% of r²SCAN's gap), and four higher, by up to 0.75. Forms in five compositions were relaxed again in cells eight times as large, in r²SCAN at the lower cutoff and with no new search. Some bare vacancies then gave their electrons to the band, and fell by 0.4 to 1.5 eV (30% of r²SCAN's gap or more), so the small cell can hold forms that a film wouldn't. They were all three neutral ones whose filled level lay within 0.3 eV of the conduction edge, three of 13 from there to 0.7, and seven of nine at +1 within 0.6, but none of 13 deeper forms. With electrons kept at the defect, 39 levels moved by 0.05 eV (root mean square; 4% of that gap), and 81 formation energies by 0.06, but 20 others, in which more than five atoms move over 0.5 Å, by 0.18 (15%). At the same structures, 16 r²SCAN levels differed in VASP by 0.04 eV, and 40 formation energies by 0.07 (root mean squares; 3 and 5% of the gap). From each method's conduction edge, 29 levels lay on average 0.57 eV higher in r²SCAN than in the RPA with G₀W₀'s edge, and 0.40 higher in HSE06 (19 and 14% of G₀W₀'s gap). DD-PBE0's and HISS's differed from the RPA's by 2 and 5% of it (root mean squares), though their gaps are 17% wider. Those tests were made before starts that rearrange the film were added at −1. With about twice the starts, that form's energy then stayed within 0.05 eV at 11 of 16 sites, fell at two, by up to 0.7 eV (about half of r²SCAN's gap), and rose at three, by up to 0.5. In cells eight times as large, 20 forms with two electrons trapped beside one H were relaxed again too. Five of the nine whose filled level lay over r²SCAN's conduction edge or within 0.3 eV of it gave them to the band, but none of 11 deeper ones. With their electrons kept, their levels moved by 0.05 eV (root mean square; 3% of r²SCAN's gap). ", "lab_check": "We found no measured thermodynamic level or formation energy of this defect in an amorphous film, so those and their trends with composition are unchecked. In crystalline ZnO, r²SCAN makes H on an O site a shallow donor, as is observed. Five of hydrogen's harmonic wavenumbers in crystalline ZnO and In₂O₃ were 5.3% from measured ones in r²SCAN (root mean square, with the stretches' anharmonicity taken out), which just misses our bar of 5%. This defect's two were 8% low and 5% high. HSE06's gap of amorphous InGaZnO₄ is 21% under measured ones, and DD-PBE0's and HISS's are 8 to 9% over.", "cell": {"atoms": "Ga24 Zn48 O84", "side_Å": 12.67, "film's_density_g/cm³": 5.14}, "site": "cell 5, site 116 (Ga2Zn), an O that was chosen at random, apart from its cell's others", "that_O_in_the_perfect_film": {"its_metals_(and_how_many_O_each_has)": "Ga at 1.86 Å (4 O), Ga at 1.88 Å (5 O), Zn at 1.96 Å (4 O)", "Bader_charge_e": -1.31, "electron's_potential_energy_over_the_mean_at_O_eV": -0.17, "atoms_within_3.5_Å_xyz": "O 0.00 0.00 0.00; Ga -0.29 0.39 -1.79; Ga -0.68 -0.03 1.75; Zn 1.83 -0.17 0.69; O 1.02 -0.36 2.53; O 0.67 -1.07 -2.54; O 0.52 2.84 -0.42; O -2.11 0.11 -2.04; O -0.15 1.95 2.33; O -1.56 -1.79 2.15; Ga 1.15 2.75 1.31; O -2.35 0.64 2.18; Zn -0.75 -3.09 0.96; O 2.32 1.34 -1.97; O 3.17 -0.94 -0.42; O 2.63 1.59 1.42; O -1.51 -2.91 -0.91; Zn -2.81 -1.54 -1.24"}, "cell's_gap_eV": {"r²SCAN": 1.56, "HSE06": 2.77, "DD-PBE0": 3.98, "HISS": 3.66, "HSE06, relaxed": 2.79}, "calculated_static_permittivity_in_the_correction": 10.6, "charges": [{"charge": "+1", "starting_structures": "28", "hydrogen_is": "H on metal", "hydrogen": [{"nearest_O_Å": 2.553, "its_metals": "Ga at 1.73 Å (4 O), Zn at 1.82 Å (3 O)", "Bader_charge_e": -0.48}], "from_the_chosen_site_Å": 0.27, "film's_change": {"furthest_move": "O by 1.26 Å", "move_over_0.5_Å": "6 O, 3 Zn and 1 Ga", "bonds_broken": "1 Ga–O and 3 Zn–O", "bonds_made": "1 Ga–O and 4 Zn–O"}, "atoms_within_3.5_Å_xyz": "H 0.00 0.00 0.00; Ga -0.52 -0.09 1.64; Zn 1.80 -0.07 0.29; O 1.25 -0.48 2.17; Ga -0.08 0.52 -2.56; O -1.88 0.33 -2.21; O -0.07 1.88 2.27; O 1.66 1.17 -2.13; O 0.53 2.88 -0.48; O -1.45 -1.79 1.88; O -2.23 0.59 1.98; O 0.66 -1.17 -2.82; Ga 1.19 2.75 1.24; O 2.64 1.59 1.14; Zn -0.72 -3.13 0.70; Zn -2.62 -1.33 -1.48; O 3.20 -0.81 -0.76; O -1.51 -2.86 -1.17", "H's_wavenumbers_cm⁻¹": [1348, 1009, 640], "formation_energy_eV": {"r²SCAN": 3.91, "HSE06": 4.07, "DD-PBE0": 4.66, "HISS": 4.75, "HSE06, relaxed": 4.09}, "of_which_the_images'_correction_in_r²SCAN_eV": 0.13, "a_lower_form_one_hop_away": {"hop": "H moves among the metals", "barrier_in_r²SCAN_eV": 2.08, "formation_energy_eV": {"r²SCAN": 3.47, "HSE06": 3.62, "DD-PBE0": 4.2, "HISS": 4.24}}, "to_add_for_a_free_energy_eV": {"note": "Those two gases can't be in equilibrium together. In H₂, water sets a far lower potential for O, which wasn't calculated."}}, {"charge": "0", "starting_structures": "12, of which 3 gave electrons to the conduction band", "hydrogen_is": "H on metal", "hydrogen": [{"nearest_O_Å": 2.748, "its_metals": "Ga at 1.67 Å (4 O), Zn at 1.75 Å (3 O)", "Bader_charge_e": -0.44}], "trapped_electrons": {"of_the_highest_filled_level": "Ga with 3 O has 30% (and gains 0.54 e), Zn with 3 O has 6% (and gains 0.14 e)", "closest_of_those_metals": "Ga–Zn at 2.74 Å, against 3.31 in the perfect film"}, "from_the_chosen_site_Å": 0.49, "film's_change": {"furthest_move": "Zn by 1.04 Å", "move_over_0.5_Å": "1 Zn and 1 O", "bonds_broken": "1 Zn–O", "bonds_made": "1 Zn–O"}, "trapped_electrons'_Kohn–Sham_level_eV": {"r²SCAN": -0.21, "HSE06": -0.83, "DD-PBE0": -1.9, "HISS": -1.41, "HSE06, relaxed": -0.82}, "formation_energy_eV": {"r²SCAN": 4.89, "HSE06": 4.85, "DD-PBE0": 4.95, "HISS": 5.25, "HSE06, relaxed": 4.85}}, {"charge": "−1", "starting_structures": "106, of which 32 gave electrons to the conduction band, 8 trapped their charge elsewhere in the film and 3 went to another place or bonding", "hydrogen_is": "H on metal", "hydrogen": [{"nearest_O_Å": 2.316, "its_metals": "Ga at 1.52 Å (3 O)", "Bader_charge_e": -0.36}], "trapped_electrons": {"of_the_highest_filled_level": "Zn with 2 O has 18% (and gains 0.60 e), Ga with 3 O has 13% (and gains 0.61 e)", "closest_of_those_metals": "Zn–Ga at 2.42 Å, against 2.73 in the perfect film"}, "from_the_chosen_site_Å": 1.15, "film's_change": {"furthest_move": "O by 1.37 Å", "move_over_0.5_Å": "1 O", "bonds_broken": "1 Zn–O", "bonds_made": "2 Zn–O"}, "atoms_within_3.5_Å_xyz": "H 0.00 0.00 0.00; Ga -0.18 -0.46 -1.44; O 0.95 2.07 0.45; Zn 1.79 -1.09 1.29; O -1.91 -1.04 -1.71; O 0.88 -1.97 -1.90; Ga -0.18 -1.09 2.71; O 2.58 0.47 -1.31; O 0.08 0.58 -2.99; Ga -0.52 3.18 0.26; Ga 1.51 1.86 2.18; Ga 2.42 2.28 -0.90; O 0.25 1.16 3.25; O -1.88 -0.32 2.90", "H's_wavenumbers_cm⁻¹": [2071, 610, 499], "trapped_electrons'_Kohn–Sham_level_eV": {"r²SCAN": -0.97, "HSE06": -1.77, "DD-PBE0": -2.85, "HISS": -2.39, "HSE06, relaxed": -1.72}, "formation_energy_eV": {"r²SCAN": 4.62, "HSE06": 4.23, "DD-PBE0": 3.81, "HISS": 4.25, "HSE06, relaxed": 4.22}, "of_which_the_images'_correction_in_r²SCAN_eV": 0.11, "to_add_for_a_free_energy_eV": {"for its H, against 0.05 bar of H₂": {"100 °C": 0.31}, "note": "Those two gases can't be in equilibrium together. In H₂, water sets a far lower potential for O, which wasn't calculated."}}], "level_(+1/−1)_from_the_conduction_edge_eV": {"r²SCAN": 0.36, "HSE06": 0.08, "DD-PBE0": -0.43, "HISS": -0.25, "HSE06, relaxed": 0.07}, "that_level_with_the_lower_forms_one_hop_away_eV": {"r²SCAN": 0.57, "HSE06": 0.3, "DD-PBE0": -0.2, "HISS": 0.0}, "stable_charge_at_the_conduction_edge,_before_any_hop": {"r²SCAN": "+1", "HSE06": "+1", "DD-PBE0": "−1", "HISS": "−1", "HSE06, relaxed": "+1"}, "those_methods_agree_on_it": false, "formation_energy_of_this_site's_vacancy_with_no_H,_before_any_settling_elsewhere,_by_charge_eV": {"+2": {"r²SCAN": 4.73, "HSE06": 5.18, "DD-PBE0": 6.32, "HISS": 6.27, "HSE06, relaxed": 5.19}, "0": {"r²SCAN": 4.24, "HSE06": 4.11, "DD-PBE0": 4.21, "HISS": 4.53, "HSE06, relaxed": 4.11}}, "energy_of_filling_it_from_H₂,_for_each_H,_with_electrons_at_the_conduction_edge_eV": {"from charge 0 to +1": {"r²SCAN": -0.33, "HSE06": -0.04, "DD-PBE0": 0.45, "HISS": 0.21, "HSE06, relaxed": -0.02}, "from charge +2 to +1": {"r²SCAN": -0.82, "HSE06": -1.1, "DD-PBE0": -1.65, "HISS": -1.53, "HSE06, relaxed": -1.11}}, "notes": ["At charge 0, in r²SCAN, the highest filled level lies over the conduction edge or within 0.6 eV of it, so in a larger cell the band may take its electrons.", "In HISS, the other charge is the stable one after that hop."], "note_on_the_runs": "A run of rough relaxations has up to four, with the time of all and the steps of the longest.", "run_times": ["rough r²SCAN relaxations of a search, in our DFT code, 68 runs (156 atoms): 55 to 3,238 s each on 4 vCPUs (AMD EPYC, AMD EPYC 9755, Intel Xeon).", "relaxations with a learned potential, and not DFT, 2 runs (156 atoms): 4 to 7 s each on one shared H100.", "r²SCAN relaxation and single point, in our DFT code, 6 runs (156 atoms): 117 to 541 s each on 8 vCPUs (AMD EPYC, AMD EPYC 9755, Intel Xeon).", "single points in HSE06, DD-PBE0, HISS, with the search for lower states, in our DFT code, 5 runs (156 atoms): 37 to 96 s each on one H100.", "HSE06 relaxation and single point, in our DFT code, 5 runs (156 atoms): 20 to 41 s each on one H100.", "r²SCAN force constants by finite differences, in our DFT code, 3 runs (156 atoms): 254 to 446 s each on 8 vCPUs (AMD EPYC 9755, Intel Xeon).", "the molecule O₂ in each method, in our DFT code (2 atoms): 43 s on one H200.", "the molecule H₂ in each method, in our DFT code (2 atoms): 42 s on one H200.", "single points in r²SCAN, HSE06, DD-PBE0, HISS, with the search for lower states, in our DFT code (156 atoms): 116 s on one H100.", "single points in HSE06, with the search for lower states, in our DFT code (156 atoms): 42 s on one H100."]}